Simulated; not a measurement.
{"formula": "C9H13Cl2CoNS2", "space_group": "P-1", "property": "Bader charges", "method": {"name": "r²SCAN+rVV10, with Bader's analysis of the density", "program": "our DFT code", "known_error": "In our tests on over 100 crystals, our DFT code's and VASP's mean charges of an element differed by 0.01 e in the median, and by about 0.3 e at most, in perchlorates, where our DFT code's match a calculation with all the electrons."}, "notes": ["Sites are numbered by element in the order of the structure's list, and are given only where an element's atoms differ by 0.05 e or more.", "A Bader charge is not an oxidation state: in a salt it's usually smaller, and in an alloy it also counts how the atoms share the space.", "Our own script averages the atoms' charges, and gives any maximum of the density on a bond between two like atoms of a non-metal or metalloid to those atoms.", "The remaining notes are on the crystal's structure and ground state.", "Without a U, the gap in r²SCAN+rVV10 of a compound with moments on an open d shell can be several times too narrow.", "r²SCAN+rVV10 can choose the wrong magnetic order, or give one to a crystal that really has none."], "values": {"mean_charges_e": {"N": -1.34, "H": 0.08, "Co": 1.16, "C": 0.05, "S": 0.01, "Cl": -0.7}, "charges_of_unlike_sites_e": {"H1": 0.11, "H2": 0.09, "H3": 0.13, "H4": 0.13, "H5": 0.08, "H6": 0.06, "H7": 0.07, "H8": 0.07, "H9": 0.05, "H10": 0.08, "H11": 0.06, "H12": 0.07, "H13": 0.06, "C1": -0.02, "C2": 0.52, "C3": -0.04, "C4": 0.55, "C5": -0.1, "C6": -0.02, "C7": -0.12, "C8": -0.14, "C9": -0.15}, "mean_basin_volumes_Å3": {"N": 12.4, "H": 6.3, "Co": 10.4, "C": 9.9, "S": 22.3, "Cl": 30.0}}, "structure": {"cell": {"a": 7.387, "b": 8.49, "c": 10.453, "alpha": 80.78, "beta": 83.24, "gamma": 69.13}, "sites": [["N", "2i", 0.04, 0.3161, 0.2376], ["H", "2i", 0.0781, 0.2619, 0.7683], ["H", "2i", 0.116, 0.5275, 0.525], ["H", "2i", 0.1729, 0.692, 0.0476], ["H", "2i", 0.1915, 0.0944, 0.0276], ["H", "2i", 0.2994, 0.3782, 0.6193], ["H", "2i", 0.3445, 0.3953, -0.0073], ["H", "2i", 0.4201, 0.0943, 0.0648], ["H", "2i", 0.4205, 0.5801, 0.8025], ["H", "2i", 0.4216, 0.0826, 0.3521], ["H", "2i", 0.403, 0.0799, 0.7302], ["H", "2i", 0.4134, 0.3549, 0.3096], ["H", "2i", 0.4234, 0.5614, 0.3086], ["H", "2i", 0.4626, 0.8685, 0.4151], ["Co", "2i", 0.0418, 0.8888, 0.6665], ["C", "2i", 0.0054, 0.3879, 0.7965], ["C", "2i", 0.0491, 0.5263, 0.7296], ["C", "2i", 0.137, 0.5856, 0.1017], ["C", "2i", 0.1776, 0.2895, 0.1396], ["C", "2i", 0.1923, 0.5061, 0.6131], ["C", "2i", 0.2307, 0.4222, 0.0702], ["C", "2i", 0.2707, 0.113, 0.1029], ["C", "2i", 0.4581, 0.9553, 0.326], ["C", "2i", 0.4916, 0.5699, 0.7053], ["S", "2i", 0.2714, 0.9454, 0.234], ["S", "2i", 0.3154, 0.6592, 0.5845], ["Cl", "2i", 0.0976, 0.1315, 0.5369], ["Cl", "2i", 0.185, 0.9097, 0.8503]], "relaxed_in": "r²SCAN+rVV10", "starting_structure": "a measured one from the Crystallography Open Database"}, "ground_state": {"method": "r²SCAN+rVV10", "program": "our DFT code", "energy_above_hull_meV_per_atom": 144, "magnetic_order": "antiferromagnetic"}, "run_times": {"this_property": ["Our DFT code, r²SCAN+rVV10 single point with Bader charges (56 atoms, 60 k-points, spin-polarised): 15 min on 16 vCPUs (Intel Xeon)."]}}